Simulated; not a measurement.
{"step": "SiH2I2* → SiH2I* + I*", "covered_by": "(Cp)*, 6 in the cell, or 3.6 a nm²", "abbreviations": {"Cp": "cyclopentadienyl, C5H5"}, "face": "tetragonal MoSi₂(112)", "about": "Part of a network of reactions for the thermal atomic layer deposition of MoSi2 on itself. The slab was cut from the crystal at rev-vdW-DF2's lattice (a = 3.215, c = 7.867 Å), and is 8.3 Å thick, with its lowest 57% of atoms held and Si outermost. In rev-vdW-DF2 it had the lowest surface energy of 19 endings of 9 low-index faces that aren't polar, each in its smallest cell, at chemical potentials midway between those of the film's equilibria with its two neighbouring solids. In rev-vdW-DF2's tests of this slab with Cl, CO and an adatom, a finer k-mesh than the energies' moved an energy of adsorption by up to 0.02 eV (1.8%), a wider cell (where the site was the same) by 0.03 eV (2.3%), and more held layers by 0.09 eV (7.4%), where the percentages are of those energies' mean size. Its outer atoms shift off their symmetric places, in patterns that lie within 0.02 eV a cell of one another. The film is taken to be this form of the crystal, though it may grow in another, or be amorphous.", "method": "Plane-wave PAW DFT in our DFT code. rev-vdW-DF2 made the structures and vibrations, from starts that learned potentials proposed, and r²SCAN+rVV10, optB88-vdW and RPBE are single points on those structures. optB88-vdW is close kin to rev-vdW-DF2, so their agreement shows little. RPBE has no dispersion, so it binds large fragments too weakly, to the slab and to each other. A star marks what is adsorbed. Energies are electronic, with no zero-point energy unless they say so. PET-MAD ran with D3 dispersion. The slab is Mo32Si80, with its lowest 64 atoms held, in a cell of 1.65 nm² by 27.5 Å, with a dipole correction. Its k-mesh is 2×2 shifted for structures and 2×2 shifted for energies, which are extrapolated from a Gaussian smearing of 0.2 eV. Each energy had a search for lower electronic states. rev-vdW-DF2's also tested for a magnet, and the other methods have spin only where it found one. In a bond or a structure the slab's atoms are marked (s) and the layer's (l), and z is from the slab's highest atom under the layer alone. Atoms count as bonded within 1.22 times the sum of their covalent radii plus 0.1 Å, and hollows of different stacking aren't told apart. Wavenumbers are with the slab held still, so by the reduced mass the stretch of a bond to one of its atoms is too low, by up to about half where that atom is much the lighter. The layer is held still too, so the stretch of a heavy atom's bond to one of its light atoms can be several times too low. The layer's copies are spectators, and whatever the equation names is added to them. Every structure has that same count, which stay whole on the slab but are arranged anew, and its energy is taken against the layer alone, as its own search arranged it, which needn't be the lowest way. What is added can squeeze the spectators into the rest of a small cell, which can cost more than on a wide face at this coverage. Only a metal atom that is added, bare or in a complex, may bond to spectators, and not if one of its ligands is their like. Any other bond to one counts as another species, and so as another step. Whether such a layer would form, or last at a process's temperature, isn't tested here. Each reactant and product is at its lowest found, in a cell of its own with the whole layer. But SiH2I2* was sought by landing the free molecule, so a lower form may lie behind a barrier. A path may pass through such a form, and the values still count from the given one.", "the_layer_alone_in_rev-vdW-DF2": {"copies_by_their_bonds": {"C to 1 Si": 6}}, "search": "The learned potential PET-MAD began 18 scans and 40 guesses with the bonds half made, tried tops in 112 further arrangements of the spectators, and refined the lowest. DFT tried 2 of its lowest paths, and a lower one may exist. Moves between sites, of the spectators too, are taken to be faster than the step.", "known_errors": ["Against 15 barriers of small molecules on Ru, Rh, Ir and NiAl, derived from measurements (three are those of functionals that match molecular beams, one of them RPBE), the mean absolute error was 0.41 eV (46% of the mean size) in rev-vdW-DF2, 0.50 (55%) in r²SCAN+rVV10, 0.35 (39%) in optB88-vdW and 0.16 (18%) in RPBE. On average rev-vdW-DF2 put the 7 from the gas 0.56 eV (77%) too low, the 5 splittings on the surface 0.29 eV (31%) too low and the 3 recombinations 0.28 eV (22%) too high. In rev-vdW-DF2, 29 differences between them of over 0.2 eV (0.87 on average) were 58% off, and 86% had the right sign. So rev-vdW-DF2 missed our pass mark (0.2 eV and 25%, with differences under 50% off and 85% right in sign). RPBE met it. Trends between faces are barely tested. No measured case had a halogen, a precursor or a large ligand, or was on Mo or a silicide.", "That check is of clean faces. Among spectators only two values were checked, water's binding among O on Ru and CO's barrier to burning among O on Rh (with 0.44 of a layer, against the measured 0.5), and the mean absolute error was 0.18 eV (20% of the mean size) in rev-vdW-DF2, 0.33 (37%) in r²SCAN+rVV10, 0.18 (21%) in optB88-vdW and 0.27 (30%) in RPBE. These are too few for a pass.", "A lower arrangement may exist. A fragment that is no step's reactant has seldom had such a start.", "Of 161 random states and tops on covered faces, a search twice as long from another seed found one lower by over 0.1 eV for 29 (18%), by 1.12 eV at most, and only a higher one for 25. It found one for 1 of the 2 that had none.", "In 14 random cases with no spin in the narrower cells, VASP's r²SCAN+rVV10 gave the saddles' heights over their two ends within 0.008 eV of this program's on average (1.0% of their mean size), and 0.04 eV at worst."], "outcome": "The top is a saddle that was converged on DFT's forces, with a negative curvature along its mode. DFT relaxations from its two sides gave the structures before and after it. Those could stop at 0.05 eV/Å, so either may be a shelf and no true minimum.", "top_above_the_reactants_eV": {"covered": {"rev-vdW-DF2": 1.07, "r²SCAN+rVV10": 1.05, "optB88-vdW": 1.11, "RPBE": 1.98, "range": "0.93 eV, 71% of their mean size (0.06 eV without RPBE)"}, "clean": {"rev-vdW-DF2": 0.18, "r²SCAN+rVV10": 0.22, "optB88-vdW": 0.23, "RPBE": 0.19}}, "top_above_the_free_molecule_eV": {"covered": {"rev-vdW-DF2": 0.66, "r²SCAN+rVV10": 0.62, "optB88-vdW": 0.55, "RPBE": 2.24, "range": "1.69 eV, 166% of their mean size (0.11 eV without RPBE)", "signs": "agree"}, "clean": {"rev-vdW-DF2": -0.46, "r²SCAN+rVV10": -0.43, "optB88-vdW": -0.48, "RPBE": 0.36}}, "top_above_the_products_eV": {"covered": {"rev-vdW-DF2": 1.02, "r²SCAN+rVV10": 1.05, "optB88-vdW": 1.11, "RPBE": 0.79, "range": "0.32 eV, 32% of their mean size (0.09 eV without RPBE)"}, "clean": {"rev-vdW-DF2": 1.51, "r²SCAN+rVV10": 1.69, "optB88-vdW": 1.58, "RPBE": 1.55}}, "reaction_energy_eV": {"covered": {"rev-vdW-DF2": 0.06, "r²SCAN+rVV10": 0.01, "optB88-vdW": 0.0, "RPBE": 1.18, "range": "1.18 eV, 378% of their mean size (0.06 eV without RPBE)", "signs": "too near zero to tell"}, "clean": {"rev-vdW-DF2": -1.33, "r²SCAN+rVV10": -1.47, "optB88-vdW": -1.35, "RPBE": -1.36}}, "rise_of_the_top_from_the_clean_face_eV": {"rev-vdW-DF2": 1.12, "r²SCAN+rVV10": 1.05, "optB88-vdW": 1.03, "RPBE": 1.88, "range": "0.85 eV, 67% of their mean size (0.09 eV without RPBE)", "signs": "agree"}, "rates": {"about": "By transition-state theory, at kT/h over the highest in free energy of the top and the two sides, with no tunnelling, diffusion or count of equivalent paths. Where two fragments meet, a constant is per site, and is to be multiplied by both coverages. The adsorbate's atoms vibrate harmonically on a rigid slab, with imaginary modes and those under 50 cm⁻¹ raised to that, which understates the entropy of what is loosely bound. They leave out the layer's own vibrations and the entropy of its arrangements.", "°C": [200, 300, 400], "forward": {"rev-vdW-DF2_zero_point_change_to_the_top_eV": -0.03, "rev-vdW-DF2_prefactor_over_the_top_at_300_°C_per_s": "1.0e+12", "log10_rate_constant_per_s": {"rev-vdW-DF2": [0.9, 2.9, 4.3], "r²SCAN+rVV10": [1.1, 3.1, 4.4], "optB88-vdW": [0.5, 2.6, 4.0], "RPBE": [-8.7, -5.1, -2.5], "range": [9.8, 8.2, 6.9], "range_without_RPBE": [0.6, 0.5, 0.4]}}, "backward": {"rev-vdW-DF2_zero_point_change_to_the_top_eV": -0.03, "rev-vdW-DF2_prefactor_over_the_top_at_300_°C_per_s": "8.0e+12", "log10_rate_constant_per_s": {"rev-vdW-DF2": [2.4, 4.3, 5.6], "r²SCAN+rVV10": [2.1, 4.0, 5.3], "optB88-vdW": [1.4, 3.5, 4.9], "RPBE": [4.8, 6.2, 7.2], "range": [3.4, 2.7, 2.3], "range_without_RPBE": [1.0, 0.8, 0.7]}}, "from_the_gas": {"about": "Of an ideal gas that is trapped at every collision, and then either leaves or takes this step, on 15 sites a nm². It assumes a free way to where the path begins, which may be a ready hole in the layer, so the real chance may be orders of magnitude lower.", "collisions_per_site_and_s_at_10_Pa": [4800.0, 4400.0, 4000.0], "log10_chance_per_collision_if_the_way_in_is_free": {"rev-vdW-DF2": [-12.1, -10.7, -9.6], "r²SCAN+rVV10": [-11.6, -10.3, -9.3], "optB88-vdW": [-10.8, -9.6, -8.8], "RPBE": [-28.8, -24.5, -21.4], "range": [18.0, 14.9, 12.6], "range_without_RPBE": [1.3, 1.1, 0.8]}}}, "in_rev-vdW-DF2": {"apart": {"SiH2I2*": "it lies clear of the slab", "I*": "I to 1 Si", "SiH2I*": "Si to 1 Si"}, "along_the_path": {"before": {"eV_against_the_top_on_the_structures_mesh": -0.31, "parting_I1–Si2_Å": 2.48, "bonded": "no bond to the slab"}, "top": {"eV_against_the_top_on_the_structures_mesh": 0.0, "parting_I1–Si2_Å": 2.68, "bonded": "I to 1 Si; Si to 1 Si"}, "after": {"eV_against_the_top_on_the_structures_mesh": -0.8, "parting_I1–Si2_Å": 3.76, "bonded": "I to 1 Si; Si to 1 Si"}}, "at_the_top": {"bonds_to_the_slab_Å": {"I1–Si(s)": [2.8], "Si2–Si(s)": [2.9]}, "own_bonds_Å": {"I1–Si2": 2.68, "Si2–H3": 1.47, "Si2–H4": 1.49, "Si2–I5": 2.47}, "bader_charge_e": -0.03, "bader_charges_e": {"I1": -0.35, "Si2": 2.0, "H3": -0.6, "H4": -0.61, "I5": -0.48}, "work_function_eV": {"the_layer_alone": 4.54, "with_it": 4.54}, "wavenumbers_cm-1": "184i 35 40 49 65 80 107 185 318 531 588 626 697 2036 2264", "to_the_nearest_spectators_Å": ["H3–H(l) 1.88", "I1–H(l) 2.98", "I1–H(l) 3.17"], "structure_Å": "I1 0.00 0.00 2.64; Si2 1.87 1.86 2.17; H3 0.81 2.87 2.06; H4 2.67 0.89 1.37; I5 3.05 2.19 4.32; Si(s) -0.43 0.15 -0.12; Si(s) 2.78 3.43 -0.09; H(l) -0.35 4.31 1.74; H(l) 2.85 -0.85 2.67; H(l) -1.41 2.47 4.01"}}, "notes": ["Some of the clean face's values are from a cell of another width.", "In RPBE the reactant lies above the free molecule at this structure, so barriers and rates from that state mean little there."], "run_times": ["a search for a fragment's layers with the learned potential PET-MAD (212 atoms): 7,600 s on 16 vCPUs (AMD EPYC).", "anneals by molecular dynamics, and relaxations with a learned potential, and not DFT (172 atoms): 122 s on one shared H100.", "relaxations with a learned potential, and not DFT (172 atoms): 3 s on one shared H100.", "rev-vdW-DF2 relaxation of a slab in our DFT code, 5 runs (172 atoms): 415 to 617 s each on 16 vCPUs (AMD EPYC, Intel Xeon).", "rev-vdW-DF2 single point on a slab in our DFT code, with a search for lower electronic states, 3 runs (172 to 177 atoms): 104 to 389 s each on 16 vCPUs (AMD EPYC, Intel Xeon).", "a search for a fragment's poses with the learned potential PET-MAD (117 atoms): 452 s on 16 vCPUs (AMD EPYC).", "a search for a step's saddles with the learned potential PET-MAD, 2 runs (117 to 177 atoms): 2,745 to 4,422 s each on 16 vCPUs (AMD EPYC, Intel Xeon).", "a search for a fragment's poses among spectators with the learned potential PET-MAD (177 atoms): 993 s on 16 vCPUs (Intel Xeon).", "rev-vdW-DF2 search for a saddle and its ends in our DFT code, with the learned potential PET-MAD choosing the steps (177 atoms): 2,578 s on 16 vCPUs (Intel Xeon).", "r²SCAN+rVV10 single point on a slab in our DFT code, with a search for lower electronic states, 2 runs (172 to 177 atoms): 201 to 204 s each on 16 vCPUs (AMD EPYC).", "optB88-vdW single point on a slab in our DFT code, with a search for lower electronic states, 2 runs (172 to 177 atoms): 48 to 65 s each on 16 vCPUs (AMD EPYC).", "RPBE single point on a slab in our DFT code, with a search for lower electronic states, 2 runs (172 to 177 atoms): 59 to 62 s each on 16 vCPUs (AMD EPYC, Intel Xeon).", "rev-vdW-DF2 force constants of an adsorbate by finite differences in our DFT code (177 atoms): 973 s on 16 vCPUs (Intel Xeon)."]}